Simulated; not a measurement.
{"formula": "LiSr2PaS5", "space_group": "Cmc2_1", "property": "effective masses", "method": {"name": "r²SCAN+rVV10 without spin–orbit coupling or phonons, as the bare bands' conductivity masses, averaged over each edge's carriers at 300 K", "program": "The DFT code and BoltzTraP2 26.3.1"}, "notes": ["A carrier's mass is the harmonic mean over directions.", "The distance to the next band is the least at one k-point, among the states within 0.1 eV of the edge.", "Values are capped at 50 mₑ. A heavier mass is only rough, and the interpolation's noise can make it far too light.", "In reality an actinide's 5f bands are much changed by spin–orbit coupling and by correlation, which are left out, so the figures for any edge that is made of them are only a rough guide.", "Coordinates of k are in the reciprocal axes of the conventional cell.", "The remaining notes are on the crystal's structure and ground state.", "Few compounds of Pa have been made, so a missing competing phase is likelier than usual.", "The gap in r²SCAN+rVV10 is typically 20 to 30% too narrow, by our tests.", "With spin–orbit coupling a gap in r²SCAN+rVV10 is usually too narrow, so it needn't be nearer the real one than the gap without."], "caution": "Some of these results are doubtful; see the notes after them.", "values": {"electron_mass_mₑ": 9.9, "electron_masses_by_direction_mₑ": {"along a": 4.5, "along c": 12, "along b": "over 50"}, "electron_density_of_states_mass_mₑ": 15, "effective_density_of_conduction_states_at_300_K_per_cm3": 1.5e+21, "conduction_bottom_at": "zone-boundary point k = (0.5, 0.5, 0.5)", "distance_to_the_next_conduction_band_eV": 0.0, "hole_mass_mₑ": 3.9, "hole_masses_by_direction_mₑ": {"along c": 2.6, "along b": 4.1, "along a": 7.0}, "hole_density_of_states_mass_mₑ": 6.1, "effective_density_of_valence_states_at_300_K_per_cm3": 3.8e+20, "valence_top_at": "zone-boundary point k = (0, 1, 0)", "distance_to_the_next_valence_band_eV": 0.0}, "structure": {"cell": {"a": 4.095, "b": 16.976, "c": 12.446}, "sites": [["Li", "4a", 0, 0.0484, 0], ["Sr", "4a", 0, 0.3816, 0.1387], ["Sr", "4a", 0, 0.4044, 0.7714], ["Pa", "4a", 0, 0.289, 0.4322], ["S", "4a", 0, -0.0006, 0.1741], ["S", "4a", 0, 0.1365, 0.4484], ["S", "4a", 0, 0.1994, 0.071], ["S", "4a", 0, 0.2208, 0.7891], ["S", "4a", 0, 0.4356, 0.4001]], "relaxed_in": "r²SCAN+rVV10", "starting_structure": "a calculated one from the Alexandria database"}, "ground_state": {"method": "r²SCAN+rVV10", "program": "dft", "energy_above_hull_meV_per_atom": 21, "magnetic_order": "none"}, "notes_on_the_results": {"notes": ["Electrons, whose edge lies at the zone-boundary point k = (0.5, 0.5, 0.5): 4.54 mₑ along a, 12.4 along c and over 1100 along b, with a harmonic mean of 9.94. Their density-of-states mass, with all bands and valleys, is 15.4 mₑ. Two bands meet at the edge, to within 5 meV.", "HSE06 puts the conduction bottom at zone-boundary point k = (0, 1, 0), so the electrons' masses may differ from these.", "With spin–orbit coupling the valence top is at Γ, so the holes' masses may differ from these."], "on_the_method": {"known_error": "We have no test on bands as narrow as its electrons' and holes', whose masses depend strongly on the functional, and whose real carriers often hop as small polarons."}}, "run_times": {"this_property": ["r²SCAN+rVV10 single point with band energies, 6 runs (18 atoms, 24 k-points): from 16 s (bands at 34 k-points) to 55 s (bands at 320 k-points) on 16 vCPUs (Intel Xeon), summing to 3.4 min.", "r²SCAN+rVV10 single point with band energies (18 atoms, 24 k-points, bands at 1 k-point): 18 s on 4 vCPUs (Intel Xeon).", "BoltzTraP2, band interpolation and Boltzmann transport (18 atoms, 14 bands, 515 irreducible k-points): 18 s on 4 vCPUs (AMD EPYC).", "Together these used 57 vCPU-minutes."]}}